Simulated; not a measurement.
{"formula": "Nb4AlSb2", "space_group": "I4/mcm", "property": "Bader charges", "method": {"name": "r²SCAN, with Bader's analysis of the density", "program": "our DFT code", "known_error": "In our tests on over 100 crystals, our DFT code's and VASP's mean charges of an element differed by 0.01 e in the median, and by about 0.3 e at most, in perchlorates, where our DFT code's match a calculation with all the electrons."}, "notes": ["A Bader charge is not an oxidation state: in a salt it's usually smaller, and in an alloy it also counts how the atoms share the space.", "Our own script averages the atoms' charges, and gives any maximum of the density on a bond between two like atoms of a non-metal or metalloid to those atoms.", "Electrons between the atoms, as in an electride, count as an atom's unless the density has a maximum there.", "The values leave out spin–orbit coupling."], "caution": "Some of these results are doubtful; see the notes after them.", "values": {"mean_charges_e": {"Nb": 0.5, "Al": null, "Sb": -0.94}, "mean_basin_volumes_Å3": {"Nb": 17.2, "Al": 11.7, "Sb": 28.1}, "electrons_outside_the_atoms_per_formula_unit": null}, "structure": {"cell": {"a": 10.49, "c": 4.999}, "sites": [["Nb", "16k", 0.0862, 0.2096, 0], ["Al", "4a", 0, 0, 0.25], ["Sb", "8h", 0.1434, 0.6434, 0]], "relaxed_in": "r²SCAN", "starting_structure": "a calculated one, made by putting other elements into a structure from the Materials Project or the Crystallography Open Database and relaxing it with the learned potential PET-OMat"}, "ground_state": {"method": "r²SCAN", "program": "our DFT code", "energy_above_hull_meV_per_atom": 0, "magnetic_order": "none"}, "notes_on_the_results": {"notes": ["The density has maxima away from the nuclei, whose 0.26 electrons per formula unit belong to no atom.", "Some are so faint that a small change of the density could remove them. Al has +0.14 e with them and about −0.12 without, so its charge is not settled."]}, "run_times": {"this_property": ["Our DFT code, r²SCAN single point with Bader charges (14 atoms, 320 k-points): 88 s on 4 vCPUs (AMD EPYC)."]}}